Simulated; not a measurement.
{"formula": "Cs3RhF7", "space_group": "P4/mbm", "property": "band gap", "method": {"name": "HSE06, without phonons or spin–orbit coupling", "program": "dft", "known_error": "In our one test on a magnet of a 4d or 5d metal HSE06's gap was about 2 eV wider than the measured one, and in 44 magnetic insulators of 3d metals it missed by 0.7 eV on average."}, "notes": ["An atomic sphere holds only a third to three quarters of a 4d or 5d ion's spin.", "The remaining notes are on the crystal's structure and ground state.", "r²SCAN can choose the wrong magnetic order, or give one to a crystal that really has none."], "caution": "The crystal's structure or ground state is in some doubt; see the notes after the results.", "structure": {"cell": {"a": 8.408, "c": 6.33}, "sites": [["Cs", "2a", 0, 0, 0], ["Cs", "4h", 0.188, 0.688, 0.5], ["Rh", "2d", 0, 0.5, 0], ["F", "2b", 0, 0, 0.5], ["F", "4g", 0.1599, 0.6599, 0], ["F", "8k", 0.386, 0.886, 0.2166]], "relaxed_in": "r²SCAN", "starting_structure": "a calculated one from the Alexandria database"}, "values": {"band_gap_eV": 2.14, "gap_type": "direct", "valence_top_at": "Z", "conduction_bottom_at": "Z", "least_direct_gap_eV": 2.14, "sizes_of_the_largest_moments_within_atomic_spheres_μB": {"Rh": 0.62}}, "ground_state": {"method": "r²SCAN", "program": "dft", "energy_above_hull_meV_per_atom": 0, "band_gap_eV": 0.45, "magnetic_order": "ferromagnetic", "kind_of_order_is_decided_in_this_method": false}, "notes_on_the_results": {"notes": ["Both edges belong to the minority spin.", "The valence bands are as high at Γ, to within 0.01 eV.", "The remaining notes are on the crystal's structure and ground state.", "The magnetic order is undecided, since the lowest states are too close to rank with confidence.", "The ground state leaves out spin–orbit coupling, which is strong on Rh, and can change or remove the moments, and with them the order and any gap."]}, "run_times": {"this_property": ["HSE06 single point (22 atoms, 16 k-points, spin-polarised): 31 s on 16 vCPUs (AMD EPYC)."]}}